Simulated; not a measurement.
{"formula": "NaTaSeS", "space_group": "P6_3mc", "property": "Bader charges", "method": {"name": "r²SCAN, with Bader's analysis of the density", "program": "our DFT code", "known_error": "In our tests on over 100 crystals, our DFT code's and VASP's mean charges of an element differed by 0.01 e in the median, and by about 0.3 e at most, in perchlorates, where our DFT code's match a calculation with all the electrons."}, "notes": ["A Bader charge is not an oxidation state: in a salt it's usually smaller, and in an alloy it also counts how the atoms share the space.", "Our own script averages the atoms' charges, and gives any maximum of the density on a bond between two like atoms of a non-metal or metalloid to those atoms.", "The values leave out spin–orbit coupling."], "values": {"mean_charges_e": {"Na": 0.84, "Ta": 1.53, "Se": -1.11, "S": -1.26}, "mean_basin_volumes_Å3": {"Na": 8.9, "Ta": 14.4, "Se": 27.3, "S": 24.9}}, "structure": {"cell": {"a": 3.462, "c": 14.554}, "sites": [["Na", "2a", 0, 0, 0], ["Ta", "2a", 0, 0, 0.2389], ["Se", "2b", "1/3", "2/3", 0.3538], ["S", "2b", "1/3", "2/3", 0.1342]], "relaxed_in": "r²SCAN", "starting_structure": "a calculated one from the Open Quantum Materials Database"}, "ground_state": {"method": "r²SCAN", "program": "our DFT code", "energy_above_hull_meV_per_atom": 8, "magnetic_order": "none"}, "notes_on_the_results": {"notes": ["The remaining notes are on the crystal's structure and ground state.", "At its size, the gap in r²SCAN is typically 20 to 40% too narrow, by our tests, and can be under half the real one."]}, "run_times": {"this_property": ["Our DFT code, r²SCAN single point with Bader charges (8 atoms, 363 k-points): 15 s on 4 vCPUs (Intel Xeon)."]}}